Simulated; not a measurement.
{"formula": "HfGeTe", "space_group": "P4/nmm", "property": "relaxed structure and formation energy", "method": {"name": "r²SCAN", "program": "dft", "known_error": "On compounds other than oxides and halides in our tests, it missed measured formation enthalpies by 0.06 eV per atom and volumes by 1.6% on average."}, "notes": ["DFT took every step of the relaxation. No distortion of lower symmetry was looked for, except any that an order of spins or orbitals brings, so the crystal may be unstable against one.", "The values with spin–orbit coupling rest on a further run, with no atom moved. All the others leave it out.", "The hull is built from a list of measured and predicted phases of these elements, in the same method. Most of those were relaxed by a learned potential and then loosely by DFT, which in a few left the potential's cell as it was.", "In our tests the cohesive energies of 22 transition metals missed by 0.4 eV per atom on average, and a compound carries its elements' errors in proportion.", "The states at the Fermi level are averaged over about 0.1 eV.", "The formation energy is relative to hcp Hf, diamond Ge and trigonal Te.", "A real form can lie above another if it is made at high pressure or temperature. DFT can also misrank two forms, as r²SCAN puts rutile above anatase, and hcp Co above bcc."], "caution": "Some of these results are doubtful; see the notes after them.", "structure": {"origin_choice": 2, "cell": {"a": 3.87, "c": 8.597}, "sites": [["Hf", "2c", 0.25, 0.25, 0.2441], ["Ge", "2a", 0.75, 0.25, 0], ["Te", "2c", 0.25, 0.25, 0.6239]], "relaxed_in": "r²SCAN", "before_relaxation": {"source": "a measured one from the Crystallography Open Database", "space_group": "P4/nmm", "origin_choice": 2, "cell": {"a": 3.87, "c": 8.5}, "sites": [["Hf", "2c", 0.25, 0.25, 0.241], ["Ge", "2a", 0.75, 0.25, 0], ["Te", "2c", 0.25, 0.25, 0.62]]}}, "values": {"formation_energy_eV_per_atom": -0.728, "energy_above_hull_meV_per_atom": 32, "cohesive_energy_eV_per_atom": 4.9, "band_gap_eV": 0.0, "states_at_fermi_level_per_eV_per_atom": 0.13, "unenhanced_sommerfeld_coefficient_mJ_per_K2_per_mol_of_atoms": 0.3, "density_g_per_cm3": 9.77, "volume_Å3_per_atom": 21.46, "magnetic_order": "none", "formation_energy_with_spin_orbit_eV_per_atom": -0.72, "band_gap_with_spin_orbit_eV": 0.0, "states_at_fermi_level_with_spin_orbit_per_eV_per_atom": 0.12, "dimensions_of_bonding": 3, "is_polar": false, "nearest_neighbours_Å": {"Ge–Ge": 2.74, "Hf–Ge": 2.85, "Hf–Te": 2.96}, "neighbours": {"Hf": "4 Ge at 2.85 Å and 5 Te (4 at 2.96 and 1 at 3.27 Å)", "Ge": "4 Ge at 2.74 Å and 4 Hf at 2.85 Å", "Te": "5 Hf (4 at 2.96 and 1 at 3.27 Å) and 4 Te at 3.47 Å"}, "shortest_distances_of_other_pairs_Å": {"Hf–Hf": 3.87}, "lowest_mixture_of_other_formulas": [{"formula": "HfGe2", "space_group": "Cmcm", "share_of_atoms": 0.5, "formation_energy_eV_per_atom": -0.479, "structure_is_from": "the Materials Project"}, {"formula": "HfTe2", "space_group": "P-3m1", "share_of_atoms": 0.5, "formation_energy_eV_per_atom": -0.994, "structure_is_from": "the Materials Project"}], "energy_above_that_mixture_meV_per_atom": 8, "lower_form_from_a_second_start": {"space_group": "P4/nmm", "origin_choice": 2, "cell": {"a": 3.731, "c": 10.236}, "sites": [["Hf", "2c", 0.25, 0.25, 0.2076], ["Ge", "2a", 0.75, 0.25, 0], ["Te", "2c", 0.25, 0.25, 0.6616]]}}, "measured": ["Measured at an unlisted temperature: a = 3.870 Å and c = 8.500 Å (Onken et al., Zeitschrift für anorganische und allgemeine Chemie 333, 267, 1964; COD 1538440). The relaxed volume is 1.1% larger. In the measured cell, the relaxed fractional coordinates put every atom within 0.04 Å of its measured place.", "Measured: density 9.88 g/cm³ (tetragonal, X-ray density).", "Measured: volume 21.22 Å³/atom (diffraction)."], "notes_on_the_results": {"notes": ["Started from a learned potential's guess instead, DFT relaxes the crystal into another form, with space group P4/nmm and 23.75 Å³ per atom, which is 32 meV per atom lower.", "Neighbours in that form: Hf has 4 Ge at 2.83 Å, 4 Te at 2.96 Å and 4 Hf at 3.73 Å. Ge has 4 Ge at 2.64 Å and 4 Hf at 2.83 Å. Te has 4 Hf at 2.96 Å.", "In that form the strongest bonds, judged by their lengths, form layers, and the shortest contact between those is Te–Te at 4.23 Å.", "The other values and the later notes are of the crystal, and not of that form.", "The crystal lies 32 meV per atom above another structure of this formula, one from the Materials Project in space group P4/nmm too but with its atoms arranged differently. That structure has a formation energy of −0.760 eV per atom and 23.3 Å³ per atom, and is listed with 6 atoms in its primitive cell. On its own mesh of k-points, that structure's gap is zero in r²SCAN.", "No lower state came from starting with parallel spins.", "It has no gap, as the valence and conduction bands overlap, by at least 0.40 eV.", "With spin–orbit coupling it has no gap, as the valence and conduction bands overlap by at least 0.39 eV. Without it there is none, as they overlap by at least 0.40 eV. The two overlaps come from different k-points, so a change in them needn't all be the coupling's."]}, "run_times": {"relaxation_and_ground_state": ["r²SCAN single point, 10 runs (6 atoms): from 4 s (256 k-points, light settings) to 20 s (72 k-points, spin-polarised) on 4 vCPUs (AMD EPYC), summing to 1.9 min.", "r²SCAN relaxation, 3 runs (6 atoms): from 14 s (128 k-points, 5 steps) to 36 s (294 k-points, 7 steps) on 4 vCPUs (AMD EPYC), summing to 82 s.", "r²SCAN relaxation (6 atoms, 600 k-points, 7 steps): 54 s on 16 vCPUs (AMD EPYC).", "r²SCAN single point with band energies, 3 runs (6 atoms, 384 k-points): from 8 s (bands at 32 k-points) to 22 s (bands at 164 k-points) on 4 vCPUs (AMD EPYC), summing to 40 s.", "r²SCAN single point with band energies (6 atoms, 384 k-points, bands at 516 k-points): 9 s on 16 vCPUs (AMD EPYC).", "r²SCAN single point with density of states (6 atoms, 144 k-points, 1,152-point k-mesh for the density of states): 9 s on 4 vCPUs (AMD EPYC).", "r²SCAN+SOC single point with density of states (6 atoms, 144 k-points, 1,152-point k-mesh for the density of states): 43 s on 16 vCPUs (AMD EPYC).", "r²SCAN+SOC single point with band energies (6 atoms, 144 k-points, bands at 13 k-points): 38 s on 4 vCPUs (AMD EPYC).", "Together these used 47 vCPU-minutes."]}}